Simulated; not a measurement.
{"formula": "Fr2ZrTe3O12", "space_group": "R-3m", "property": "refractive index and optical absorption", "method": {"name": "r²SCAN by independent particles, moved to HSE06's gap, without excitons, local fields, phonons or spin–orbit coupling", "program": "dft", "known_error": "In our tests on 54 crystals with direct gaps over 1.2 eV, it missed the refractive index measured below the gap by 3% on average, while Abbe numbers were about a quarter too high, and absorption near the edge was often only half the measured."}, "notes": ["If p, d or f levels of Te form a band edge, spin–orbit coupling mixes them, which can brighten a weak or forbidden transition, though not one that parity forbids, and can shrink the spread between polarisations.", "The onsets share the error of HSE06's gap. In our tests on 150 semiconductors to which it gave 1 to 4 eV, HSE06 missed the measured gap by 0.3 eV on average, and was up to about 1 eV too narrow in ionic ones.", "The remaining notes are on the crystal's structure and ground state.", "Nearly all the compounds of Fr from which the hull is built are copies of like elements' compounds, so a missing competing phase is likelier than usual.", "The gap in r²SCAN is typically 20 to 30% too narrow, by our tests."], "structure": {"cell": {"a": 7.274, "c": 18.352}, "sites": [["Fr", "6c", 0, 0, 0.3739], ["Zr", "3a", 0, 0, 0], ["Te", "9d", 0.5, 0, 0.5], ["O", "18h", 0.13, 0.87, 0.1878], ["O", "18h", 0.1327, 0.8673, 0.9327]], "relaxed_in": "r²SCAN", "starting_structure": "a guess, made by putting other elements into another crystal's structure, with its cell estimated from like compounds, by learned potentials and a fit to DFT's volumes"}, "values": {"refractive_index_at_long_wavelengths": 1.9, "electronic_permittivity": 3.6, "refractive_index_at_589_nm": 1.94, "refractive_index_at_589_nm_by_polarisation": {"across c": 1.92, "along c": 1.97}, "birefringence_at_long_wavelengths": 0.045, "birefringence_at_589_nm": 0.051, "abbe_number": 32, "onset_of_direct_absorption_at_1_per_μm_eV": 4.11, "onset_above_band_gap_eV": 0.66, "onset_of_direct_absorption_at_10_per_μm_eV": 4.57, "direct_absorption_at_589_nm_per_μm": 0, "efficiency_of_an_ideal_solar_cell_0.5_μm_thick_by_direct_absorption_percent": 0.0}, "ground_state": {"method": "r²SCAN", "program": "dft", "energy_above_hull_meV_per_atom": 0, "magnetic_order": "none"}, "notes_on_the_results": {"notes": ["Every transition is moved up by 1.02 eV, which makes the least direct gap 3.94 eV, as in HSE06. The band gap in HSE06 is 3.45 eV, and without phonons nothing is absorbed between the two.", "The transition across r²SCAN's least direct gap, at Γ, is forbidden or nearly so: its Kane energy 2|p|²/m is under 0.01 eV. The first transition at that point whose mean Kane energy is 1 eV or more lies 0.13 eV higher.", "Some polarisation reaches 1 per μm at 4.04 eV, and at 4.22 eV all of them do, a spread of 0.18 eV. By axis, it is first reached at 4.04 eV across c and 4.22 eV along c.", "Up to 11 eV, the mean ε₂, smoothed by 0.1 eV, has peaks of 2.0 at 6.4 eV, 2.7 at 7.8 eV and 4.1 at 10.1 eV."]}, "run_times": {"this_property": ["HSE06 single point with band energies (18 atoms, 50 k-points, bands at 3 k-points): 47 s on 32 vCPUs (Intel Xeon).", "r²SCAN single point with independent-particle optics, 2 runs (18 atoms, 4×4×4 k-mesh): 62 s (1 k-point for the optics, 35 empty bands) and 15 min (64 empty bands, k·p interpolation between the k-points) on 4 vCPUs (Intel Xeon).", "Together these used 91 vCPU-minutes."]}}